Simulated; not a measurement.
{"formula": "BaIn2Se4", "space_group": "Fddd", "property": "point defect", "of": {"defect": "F on Se's site", "site": ["Se", "32h", 0.0043, 0.0927, 0.2488]}, "method": {"name": "HSE06 supercell at one k-point, with the atoms held where r²SCAN+rVV10 left them after a search in PBEsol, and corrected for its size", "program": "VASP 6.6.1, with our DFT code for the band gap and the permittivities, and pydefect 0.10.1 for the correction"}, "notes": ["Charges from +1 to −1 were calculated, in a supercell of 56 atoms whose images lie 13.2 Å apart. There, at one mean-value k-point, away from Γ, VASP relaxed 13 defect structures with PBEsol, and then, with r²SCAN+rVV10, the best at each charge that the defect held. A relaxation stops, often at its first step in the second functional, once it is predicted to gain under 4 meV more in the first or 8 meV in the second, and that gain is counted. One that runs out of steps may have up to 50 meV left. The size correction (after Kumagai and Oba) uses a static permittivity of 8.0 to 10.6 by axis. Of three sites it is on the one that is lowest at a charge of +1, by 0.01 and 0.16 eV in PBEsol. Its other charges were started only there, and on another site its levels may differ. Of the four sites that Se has, only three were calculated.", "Only the nearest neighbours are listed, so longer bonds may be left out.", "The remaining notes are on the crystal's structure and ground state.", "The gap in r²SCAN+rVV10 is typically 20 to 30% too narrow, by our tests."], "caution": "Some of these results are doubtful; see the notes after them.", "structure": {"origin_choice": 2, "cell": {"a": 13.639, "b": 22.529, "c": 22.768}, "sites": [["Ba", "8a", 0.125, 0.125, 0.125], ["Ba", "8b", 0.125, 0.125, 0.625], ["Ba", "16g", 0.125, 0.125, 0.3726], ["In", "32h", 0.0868, 0.3043, 0.2498], ["In", "32h", 0.1245, 0.2613, 0.7507], ["Se", "32h", 0.001, 0.25, 0.3372], ["Se", "32h", 0.0014, 0.2504, 0.6633], ["Se", "32h", 0.0043, 0.0927, 0.2488], ["Se", "32h", 0.0166, 0.0853, 0.7512]], "relaxed_in": "r²SCAN+rVV10", "starting_structure": "a calculated one from the Materials Project"}, "values": {"host_band_gap_eV": 2.67, "stable_charges": null, "transition_levels": [{"charges": "+1/-1", "above_valence_band_eV": null, "below_conduction_band_eV": null}]}, "ground_state": {"method": "r²SCAN+rVV10", "program": "our DFT code", "energy_above_hull_meV_per_atom": 0, "magnetic_order": "none"}, "notes_on_the_results": {"notes": ["VASP then ran HSE06 on four of the defect's structures and on the perfect cell, with the atoms held. Those are the states that were stable in r²SCAN or might become so, and the hybrid hasn't tested any other charge. The valence-band top is the perfect cell's highest level, moved by r²SCAN's step from its k-point to the true top, and the gap of 2.7 eV is HSE06's by our DFT code.", "As the Fermi level rises through the gap, the defect's charge seems to go from +1 to −1. (+1/−1) isn't settled: at a charge of 0, the study in r²SCAN, with self-interaction taken out, traps its electron, and the hybrid binds it less than that study does, and by under 0.6 eV if at all, on a structure from that study. Whatever that state's energy, the charges +1 and −1 cross 1.90 eV above the valence-band top and 0.77 eV below the conduction-band bottom, so the donor level is at least that deep. The charge of −1 may not be stable at all, since the state at a charge of 0 may lie lower.", "Counting from the valence-band top, the study from r²SCAN+rVV10's energies, in the same gap, has (+1/0) at 1.67 eV; (0/−1) at 1.80 eV. That study's energy at a charge of 0 isn't plain r²SCAN's, whose self-interaction tends to spread a carrier. The trapped electron's energy is taken from its orbital, as calculated in the same structure without that carrier. Not all of that study's levels are settled.", "At a charge of +1, it has 2 In at 2.16 to 2.28 Å, where Se had 2 In at 2.55 to 2.63 Å and 2 Ba at 3.34 Å (of which 2 Ba are now 3.72 to 3.84 Å away), and lies 0.7 Å off the site. At a charge of −1, it has 1 In at 2.36 Å and 2 Ba at 2.72 to 2.78 Å, where Se had 2 In at 2.55 to 2.63 Å and 2 Ba at 3.34 Å (of which 1 In is now 3.02 Å away), and lies 0.9 Å off the site, and 2 In atoms have moved 0.6 to 0.7 Å towards the defect's site.", "With self-interaction taken out, the study in r²SCAN traps an electron 1.01 eV from the conduction-band bottom, at a charge of 0. Methods can differ by half an eV or more on such a carrier, even on one structure.", "These further numbers aren't settled. A state at a charge of 0 isn't counted, since a carrier is bound less than in r²SCAN with its self-interaction taken out. If it is counted, then by HSE06's own states, at +1, 0 and −1, the metastable (+1/0) lies 0.57 eV below the conduction-band bottom.", "HSE06 often makes so wide a gap too narrow, by a few tenths of an eV or, in the widest, by over 2 eV, so levels may lie further from one edge or both than is given, and one just inside the true gap may be missed."], "on_the_method": {"known_error": "Twenty donors' levels were 0.13 eV from measured ones on average, but the eight deeper than 0.1 eV were 0.3 off and the worst 1.2."}}, "run_times": {"this_property": ["Our DFT code, r²SCAN single point, 2 runs (56 atoms): 13 s (9 k-points) and 30 s (3×3×3 k-mesh) on 16 vCPUs (AMD EPYC).", "Our DFT code, r²SCAN single point with band energies, 3 runs (56 atoms): from 22 s (9 k-points, bands at 4 k-points) to 35 s (3×3×3 k-mesh, bands at 4 k-points) on 16 vCPUs (AMD EPYC), summing to 90 s.", "Our DFT code, HSE06 single point (56 atoms, 3 k-points): 6.6 min on 32 vCPUs (AMD EPYC).", "Our DFT code, r²SCAN DFPT Γ-point phonons, permittivity and Born charges with their ground state (56 atoms, 2×2×2 k-mesh, further k-points of its own for the field's response): 9.4 min on 16 vCPUs (AMD EPYC).", "pydefect, finite-size charge corrections, 18 runs: 2 to 3 s each on 4 vCPUs, summing to 43 s.", "Its runs, timed or not, include those on the perfect crystal, and the semilocal search for the defect's structures."]}}